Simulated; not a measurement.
{"formula": "PtAg2Au4", "space_group": "C2/m", "property": "relaxed structure and formation energy", "method": {"name": "r²SCAN", "program": "dft", "known_error": "On alloys and other crystals with few anions or none in our tests, it missed measured formation enthalpies by 0.05 eV per atom and volumes by 1.5% on average. Its competing phases and elements may have used any of our builds. Put on one zero, their energies agreed within 0.13 meV per atom in nine of ten, but about one magnetic run in fifty ended in another state."}, "notes": ["A learned potential took the relaxation's first steps, and DFT finished it. No distortion of lower symmetry was looked for, except any that an order of spins or orbitals brings, so the crystal may be unstable against one.", "The values with spin–orbit coupling rest on a further run, with no atom moved. All the others leave it out.", "The hull is built from a list of measured and predicted phases of these elements, in the same method. Most of those were relaxed by a learned potential and then loosely by DFT, which in a few left the potential's cell as it was.", "In our tests the cohesive energies of 22 transition metals missed by 0.4 eV per atom on average, and a compound carries its elements' errors in proportion.", "The states at the Fermi level are averaged over about 0.1 eV.", "A label such as Au1 counts that element's sites, in the structure's order.", "The formation energy is relative to fcc Pt, fcc Ag and fcc Au.", "Our list of phases has no other structure of this formula, so none was compared."], "structure": {"cell": {"a": 14.3, "b": 2.813, "c": 6.91, "beta": 117.25}, "sites": [["Pt", "2a", 0, 0, 0], ["Ag", "4i", 0.2218, 0, 0.1674], ["Au", "4i", 0.0861, 0, 0.7168], ["Au", "4i", 0.3797, 0, 0.6134]], "relaxed_in": "r²SCAN", "before_relaxation": {"source": "a calculated one from the Alexandria database", "space_group": "C2/m", "cell": {"a": 14.343, "b": 2.851, "c": 6.979, "beta": 117.19}, "sites": [["Pt", "2a", 0, 0, 0], ["Ag", "4i", 0.2222, 0, 0.1635], ["Au", "4i", 0.0839, 0, 0.714], ["Au", "4i", 0.3774, 0, 0.6126]]}}, "values": {"formation_energy_eV_per_atom": 0.017, "energy_above_hull_meV_per_atom": 78, "cohesive_energy_eV_per_atom": 3.57, "band_gap_eV": 0.0, "states_at_fermi_level_per_eV_per_atom": 0.3, "unenhanced_sommerfeld_coefficient_mJ_per_K2_per_mol_of_atoms": 0.7, "density_g_per_cm3": 16.11, "volume_Å3_per_atom": 17.65, "magnetic_order": "none", "formation_energy_with_spin_orbit_eV_per_atom": 0.021, "band_gap_with_spin_orbit_eV": 0.0, "states_at_fermi_level_with_spin_orbit_per_eV_per_atom": 0.32, "dimensions_of_bonding": 3, "is_polar": false, "nearest_neighbours_Å": {"Pt–Au": 2.75, "Ag–Ag": 2.81}, "neighbours": {"Pt": "6 Au (2 at 2.75 and 4 at 2.80 Å), 2 Pt at 2.81 Å and 2 Ag at 2.84 Å", "Ag": "4 Ag (2 at 2.81 and 2 at 3.11 Å), 6 Au at 2.82 to 2.90 Å and 1 Pt at 2.84 Å", "Au1": "1 Pt at 2.75 Å, 7 Au at 2.81 to 3.04 Å and 3 Ag (1 at 2.82 and 2 at 2.86 Å)", "Au2": "2 Pt at 2.80 Å, 6 Au (2 at 2.81, 2 at 2.91 and 2 at 3.04 Å) and 3 Ag (1 at 2.87 and 2 at 2.90 Å)"}, "lowest_mixture_of_other_formulas": [{"formula": "AgAu3", "space_group": "Pm-3m", "share_of_atoms": 0.762, "formation_energy_eV_per_atom": -0.06, "structure_is_from": "the Materials Project"}, {"formula": "PtAg", "space_group": "R-3m", "share_of_atoms": 0.191, "formation_energy_eV_per_atom": -0.082, "structure_is_from": "the Materials Project"}, {"formula": "Pt", "share_of_atoms": 0.048}], "energy_above_that_mixture_meV_per_atom": 78}, "notes_on_the_results": {"notes": ["No lower state came from starting with parallel or opposed spins."]}, "run_times": {"relaxation_and_ground_state": ["The learned potential PET-MAD, first guess at the structure, which DFT may not use (7 atoms): 10 s on 4 vCPUs (Intel Xeon).", "r²SCAN single point, 6 runs (7 atoms): from 19 s (80 k-points, spin-polarised) to 35 s (320 k-points, spin-polarised, light settings) on 4 vCPUs (Intel Xeon), summing to 2.7 min.", "r²SCAN single point, 5 runs: from 11 s to 21 s (both of those: 14 atoms, 160 k-points, spin-polarised, light settings) on 16 vCPUs, summing to 76 s.", "r²SCAN relaxation, 2 runs (7 atoms): 12 s (320 k-points, 5 steps) and 13 s (756 k-points, 4 steps) on 16 vCPUs (AMD EPYC).", "r²SCAN single point with band energies (7 atoms, 405 k-points, bands at 483 k-points): 9 s on 16 vCPUs (AMD EPYC).", "r²SCAN single point with density of states (7 atoms, 200 k-points, 1,600-point k-mesh for the density of states): 8 s on 16 vCPUs (AMD EPYC).", "r²SCAN+SOC single point with density of states (7 atoms, 200 k-points, 1,600-point k-mesh for the density of states): 33 s on 16 vCPUs (AMD EPYC).", "Together these used 52 vCPU-minutes."]}}